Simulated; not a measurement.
{"formula": "Ag2CuAsSe4", "space_group": "I-4", "property": "quasiparticle band gap", "method": {"name": "G₀W₀ from HSE06 with the DFT code's correction for the incomplete basis, without phonons or spin–orbit coupling", "program": "The DFT code, with the basis correction from", "known_error": "In our tests on 40 compounds of Cu, G₀W₀ from HSE06 with the basis correction and the self-energy's diagonal alone missed 27 measured band gaps by 0.2 eV on average (by 5% in the median) and by 0.9 at worst, and was too wide in 20 and too narrow in 7. It lay from 0.15 eV above to 0.96 eV above the 13 measured optical gaps, which excitons can lower, and differed from them by 14% in the median. Spin–orbit coupling was included in 1 of those tests."}, "notes": ["The remaining notes are on the crystal's structure and ground state.", "r²SCAN+rVV10 puts Cu's and Ag's filled d levels too high, so such a compound's gap is typically 0.6 to 1.1 eV too narrow, and can close."], "values": {"band_gap_eV": 0.62, "gap_type": "direct", "valence_top_at": "Γ", "conduction_bottom_at": "Γ", "least_direct_gap_eV": 0.62, "numerical_error_eV": 0.26, "quasiparticle_weight_at_valence_top": 0.72, "quasiparticle_weight_at_conduction_bottom": 0.74, "gap_between_the_same_states_in_HSE06_eV": 0.42, "gap_between_the_same_states_with_bare_exchange_eV": 5.9}, "structure": {"cell": {"a": 5.946, "c": 10.825}, "sites": [["Ag", "2a", 0, 0, 0], ["Ag", "2c", 0, 0.5, 0.25], ["Cu", "2b", 0, 0, 0.5], ["As", "2d", 0, 0.5, 0.75], ["Se", "8g", 0.214, 0.2524, 0.622]], "relaxed_in": "r²SCAN+rVV10", "starting_structure": "a calculated one from the Alexandria database"}, "ground_state": {"method": "r²SCAN+rVV10", "program": "dft", "energy_above_hull_meV_per_atom": 35, "band_gap_eV": 0.0, "magnetic_order": "none"}, "notes_on_the_results": {"notes": ["On 64 k-points, with the screening and the empty bands cut off at 100 eV, G₀W₀'s gap is an unconverged 0.36 eV between the final edge states. Extrapolating the mesh, from 32 and 64 points, changes that by +0.06 eV. The DFT code's own correction for the incomplete basis, taken from two further runs on that finer mesh, one without it and one with it and with the program's own choice of bands and screening cutoff, changes it by +0.20 eV. The numerical error is about ±0.26 eV, mostly from the basis. The basis's share of that error isn't measured for this crystal, but is taken as 40% of the correction, and at least 0.25 eV.", "The compact d levels of Ag and Cu converge very slowly with the basis in GW, so where they form a band edge, the gap rests on the DFT code's correction for that basis, and may be off by a few tenths of an eV.", "As is usual, this G₀W₀ takes only the self-energy's diagonal, and linearises the quasiparticle equation. The weights Z are from the runs without the basis correction.", "The DFT code gives the quasiparticle levels and their correction for the basis, and our own scripts extrapolate them in k-points and interpolate them onto a denser mesh of k-points."]}, "run_times": {"this_property": ["G₀W₀@HSE06 quasiparticle energies with their ground state, 2 runs (8 atoms, 503 bands, 100 eV screening cutoff): 37 s (32 k-points) and 57 s (4×4×4 k-mesh) on 16 vCPUs (AMD EPYC).", "r²SCAN+rVV10 single point with band energies (8 atoms, 245 k-points, bands at 6 k-points): 19 s on 4 vCPUs (AMD EPYC).", "G₀W₀@HSE06 quasiparticle energies without the basis correction, with their ground state (8 atoms, 4×4×4 k-mesh, 503 bands, 100 eV screening cutoff): 2.7 min on 4 vCPUs (Intel Xeon).", "G₀W₀@HSE06 quasiparticle energies with the basis correction, with their ground state (8 atoms, 4×4×4 k-mesh, 331 bands, 100 eV screening cutoff): 2.2 min on 4 vCPUs (Intel Xeon).", "r²SCAN single point, 2 runs (8 atoms): 11 s (4×4×4 k-mesh) and 22 s (200 k-points) on 4 vCPUs (AMD EPYC).", "r²SCAN single point with band energies, 4 runs (8 atoms, 128 k-points): from 17 s (bands at 18 k-points) to 35 s (bands at 97 k-points) on 4 vCPUs (AMD EPYC), summing to 89 s.", "r²SCAN single point with band energies (8 atoms, 128 k-points, bands at 571 k-points): 33 s on 16 vCPUs (AMD EPYC).", "Together these used 63 vCPU-minutes."]}}